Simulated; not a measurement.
{"formula": "SrGa2O4", "space_group": "Ama2", "property": "spin–orbit splittings at the band edges", "method": {"name": "r²SCAN with spin–orbit coupling", "program": "dft", "known_error": "In our tests on 11 semiconductors with no atom heavier than tellurium, r²SCAN's split-off energies were typically 5% under the measured ones (in Carrier and Wei, arXiv:cond-mat/0403409), while its gaps are usually too narrow, and its spin splittings have had only one test against measurement (Sakano et al., arXiv:1205.3005)."}, "notes": ["The bands, and so the gap, were made self-consistent with spin–orbit coupling, with no atom moved.", "The remaining notes are on the crystal's structure and ground state.", "The gap in r²SCAN is typically 20 to 30% too narrow, by our tests."], "caution": "The crystal's structure or ground state is in some doubt; see the notes after the results.", "structure": {"cell": {"a": 8.59, "b": 8.982, "c": 5.317}, "sites": [["Sr", "4b", 0.25, 0.0053, 0], ["Ga", "8c", 0.0524, 0.1767, 0.4589], ["O", "4a", 0, 0, 0.3057], ["O", "4b", 0.25, 0.2195, 0.343], ["O", "8c", 0.0544, 0.1711, 0.8029]], "relaxed_in": "r²SCAN", "starting_structure": "a calculated one from the Open Quantum Materials Database"}, "values": {"r²SCAN_gap_without_the_coupling_eV": 3.42, "r²SCAN_gap_with_the_coupling_eV": 3.42, "valence_top_at": "Γ", "conduction_bottom_at": "Γ", "valence_spin_splitting_meV": 0, "valence_spin_splitting_coefficient_α_eV_Å": "under 0.05", "conduction_spin_splitting_meV": 0, "conduction_spin_splitting_coefficient_α_eV_Å": "under 0.05"}, "measured": ["Measured on SrGa2O4 (phase not stated): optical gap 4.7 eV (optical absorption)."], "ground_state": {"method": "r²SCAN", "program": "dft", "energy_above_hull_meV_per_atom": 28, "magnetic_order": "none"}, "notes_on_the_results": {"notes": ["Without the coupling, neither edge is a threefold level that lies clear of the other bands, so no split-off energy is given.", "Spins at the valence edge: the band's two branches lie within 1 meV of each other. Near Γ they have no splitting that is linear in k, or one with a coefficient under 0.05 eV Å. The fit gives about 0.005, which is too small to be resolved here.", "Spins at the conduction edge: the band's two branches lie within 1 meV of each other. Near Γ they have no splitting that is linear in k, or one with a coefficient under 0.05 eV Å.", "The remaining notes are on the crystal's structure and ground state.", "The crystal lies 28 meV per atom above another structure of this formula, one from the Materials Project in space group P2_1/c."]}, "run_times": {"this_property": ["r²SCAN+SOC single point with band energies (14 atoms, 48 k-points, with a search for the band edges over many further k-points): 52 s on 16 vCPUs (AMD EPYC)."]}}